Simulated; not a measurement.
{"formula": "TaCrGaC", "space_group": "P6_3mc", "property": "electric field gradients and quadrupole couplings", "method": {"name": "r²SCAN", "program": "dft", "known_error": "In our tests on 74 crystals, none a known magnet or with a U, 83 quadrupole couplings lay typically 10% from the measured ones, but small ones can be far off, and in four salts with nearly degenerate d orbitals Fe's Mössbauer splittings were mostly 1.6 to 3 times too large."}, "notes": ["The gradients are for atoms at rest. Vzz is the tensor's principal value of largest size. A coupling is the size of eQVzz/h, for the isotope's tabulated quadrupole moment Q (Stone, IAEA, INDC(NDS)-0833, 2021).", "Spin–orbit coupling is left out, which can move the gradients at and beside Ta. In our tests it moved some heavy elements' by next to nothing, and Bi's in Bi₂Se₃ by over half.", "The gradients are those of the magnetic state, whose order, uneven filling of the orbitals or slight distortion can give a site a gradient or an asymmetry that the structure's symmetry forbids. Where it makes a site's atoms differ, the largest is given. An NQR line leaves out the hyperfine field of that order, which would split it.", "The remaining notes are on the crystal's structure and ground state.", "r²SCAN puts the magnetic metals Cr, Fe and Co too low in energy beside many of their compounds, so one that has been made can seem unstable, most of all where that element is among its competing phases.", "r²SCAN can give a metal moments that are too large, or that the real one lacks, and can choose the wrong order."], "caution": "Some of these results are doubtful; see the notes after them.", "structure": {"cell": {"a": 3.054, "c": 13.069}, "sites": [["Ta", "2b", "1/3", "2/3", 0], ["Cr", "2b", "1/3", "2/3", 0.3272], ["Ga", "2b", "1/3", "2/3", 0.6683], ["C", "2a", 0, 0, 0.4001]], "relaxed_in": "r²SCAN", "starting_structure": "a calculated one from the Open Quantum Materials Database"}, "values": {"sites": {"Ta": {"Vzz_1e21_V_per_m2": 7.66, "asymmetry": 0.0, "isotope": "181Ta", "quadrupole_coupling_size_MHz": 587, "highest_NQR_line_MHz": 126}, "Cr": {"Vzz_1e21_V_per_m2": 0.76, "asymmetry": 0.0, "isotope": "53Cr", "quadrupole_coupling_size_MHz": 2.75, "highest_NQR_line_MHz": 1.38}, "Ga": {"Vzz_1e21_V_per_m2": -13.3, "asymmetry": 0.0, "Vzz_axis": "along c", "isotope": "69Ga", "quadrupole_coupling_size_MHz": 55.1, "highest_NQR_line_MHz": 27.5}, "C": {"Vzz_1e21_V_per_m2": 0.41, "asymmetry": 0.0}}}, "ground_state": {"method": "r²SCAN", "program": "dft", "energy_above_hull_meV_per_atom": 93, "magnetic_order": "antiferromagnetic"}, "notes_on_the_results": {"notes": ["By Löwdin's projections, Ga's p orbital along the axis of Vzz holds 1.00 electrons, and the two across it 0.65 each on average. These counts move charge from anions to cations, so they compare only between sites with like neighbours, and to about 0.03 electron. In our tests such counts followed large changes of a gradient, but not always those of about 10%.", "At Ta, Cr and C, a coarser mesh of k-points may change the gradient by up to a quarter, or by 0.04 × 10²¹ V/m² where it is small."]}, "run_times": {"this_property": ["r²SCAN single point with electric field gradients, 2 runs (8 atoms, spin-polarised): 28 s (2,205 k-points) and 1.8 min (5,103 k-points) on 16 vCPUs.", "r²SCAN single point (8 atoms, 1,024 k-points, spin-polarised): 25 s on 16 vCPUs (AMD EPYC).", "Together these used 42 vCPU-minutes."]}}